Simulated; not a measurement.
{"series": "Permittivity and gap: a (111) superlattice of perovskite BaTiO₃ and BaSnO₃, stress-free", "what_changes": "the number of planes of each", "about": "These values are gathered from the members' own records, and the series may have further members that aren't given here. A pair of members is compared in the methods that have both. The methods disagree on it if two put it in opposite orders, each by more than any stated margin, and it's otherwise too close to tell if one is within that margin. Signs are counted likewise. A percentage is null where the mean size is within the margin. Agreement between methods doesn't show that they're right.", "quantities": [{"quantity": "1000 over the mean static permittivity"}, {"quantity": "the gap, in eV", "methods_and_checks": [{"for": ["BaTiO₃ alone"], "about": "DFT in VASP at 0 K, in small ordered cells, from structures that the learned potential PET-MAD proposed. Each functional has its own relaxations, but for the hybrids and any G₀W₀, which are on the r²SCAN+rVV10 structures. Of the checks against measurements that bear on such cells, HSE06 passed 1 and missed none, as the members' records say."}, {"for": ["3 and 1", "1 and 1", "2 and 2"], "about": "DFT in VASP at 0 K, in small ordered cells, from structures that the learned potential PET-MAD proposed. Each functional has its own relaxations, but for the hybrids and any G₀W₀, which are on the r²SCAN+rVV10 structures. Of the checks against measurements that bear on such cells, HSE06 passed 1 and missed none, as the members' records say. None was of a superlattice."}], "agreement": {"margin": 0.02, "all methods": {"on_each_pair's_order": {"agree": 5, "disagree": 0, "too_close_to_tell": 1}}}}, {"quantity": "1000 over the static permittivity normal to the layers", "methods_and_checks": ["DFT in VASP at 0 K, in small ordered cells, from structures that the learned potential PET-MAD proposed. Each functional has its own relaxations. A ferroelectric cell's permittivity is that of one frozen domain. So a dopant or strain that makes it more polar can lower it here, and yet raise it at room temperature, by bringing the Curie point nearer. No such permittivity has a check against measurements. Of the checks against measurements that bear on such cells, r²SCAN+rVV10 passed 2 and missed 2, as the members' records say. None was of a superlattice."], "agreement": {"margin": 0.5, "all methods": {"on_each_pair's_order": {"agree": 3, "disagree": 0}}}}, {"quantity": "the permittivity between fields of ±1 MV/cm normal to the layers", "methods_and_checks": ["DFT in VASP at 0 K, in small ordered cells, from structures that the learned potential PET-MAD proposed. Each functional has its own relaxations. Of the checks against measurements that bear on such cells, r²SCAN+rVV10 passed none and missed 1, as the members' records say. None was of a superlattice."], "agreement": {"margin": 2.3, "all methods": {"on_each_pair's_order": {"agree": 3, "disagree": 0}}}}]}